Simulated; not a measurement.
{"formula": "Mn2P", "space_group": "P-62m", "property": "electric field gradients and quadrupole couplings", "method": {"name": "r²SCAN", "program": "dft", "known_error": "In our tests on 74 crystals, none a known magnet or with a U, 83 quadrupole couplings lay typically 10% from the measured ones, but small ones can be far off, and in four salts with nearly degenerate d orbitals Fe's Mössbauer splittings were mostly 1.6 to 3 times too large."}, "notes": ["The gradients are for atoms at rest. Vzz is the tensor's principal value of largest size. A coupling is the size of eQVzz/h, for the isotope's tabulated quadrupole moment Q (Stone, IAEA, INDC(NDS)-0833, 2021). A site's number counts its element's sites in the structure's order.", "The remaining notes are on the crystal's structure and ground state.", "A real form can lie above another if it is made at high pressure or temperature. DFT can also misrank two forms, as r²SCAN puts rutile above anatase, and hcp Co above bcc.", "r²SCAN can give a metal moments that are too large, or that the real one lacks, and can choose the wrong order.", "r²SCAN's large moments on Mn made several metals' volumes over 5% too large in our tests."], "caution": "Some of these results are doubtful; see the notes after them.", "structure": {"cell": {"a": 6.162, "c": 3.405}, "sites": [["Mn", "3f", 0.4068, 0, 0], ["Mn", "3g", 0.7437, 0, 0.5], ["P", "1a", 0, 0, 0], ["P", "2d", "1/3", "2/3", 0.5]], "relaxed_in": "r²SCAN", "starting_structure": "a measured one from the Crystallography Open Database"}, "values": {"sites": {"Mn1": {"Vzz_1e21_V_per_m2": -3.57, "asymmetry": 0.78, "Vzz_axis": "at right angles to c", "isotope": "55Mn", "quadrupole_coupling_size_MHz": 28.5, "highest_NQR_line_MHz": 7.82}, "Mn2": {"Vzz_1e21_V_per_m2": 1.51, "asymmetry": 0.51, "Vzz_axis": "along c", "isotope": "55Mn", "quadrupole_coupling_size_MHz": 12.1, "highest_NQR_line_MHz": 3.47}, "P1": {"Vzz_1e21_V_per_m2": -2.89, "asymmetry": 0.42}, "P2": {"Vzz_1e21_V_per_m2": -2.35, "asymmetry": 0.87}}}, "ground_state": {"method": "r²SCAN", "program": "dft", "energy_above_hull_meV_per_atom": 13, "magnetic_order": "ferrimagnetic", "kind_of_order_is_decided_in_this_method": false}, "notes_on_the_results": {"notes": ["By Löwdin's projections, Mn1's d orbitals hold 5.79 electrons, and dxy + dx²−y² − (dxz + dyz)/2 − dz² is −0.15, with z along the axis of Vzz; Mn2's d orbitals hold 6.01 electrons, and dxy + dx²−y² − (dxz + dyz)/2 − dz² is +0.02, with z along the axis of Vzz. These counts move charge from anions to cations, so they compare only between sites with like neighbours, and to about 0.03 electron. A positive imbalance makes Vzz more positive, but uneven p orbitals, which aren't counted, often outweigh it.", "At P1 and P2, a coarser mesh of k-points may change the gradient by up to a quarter, or by 0.04 × 10²¹ V/m² where it is small.", "The gradients are those of the magnetic state, whose order, uneven filling of the orbitals or slight distortion can give a site a gradient or an asymmetry that the structure's symmetry forbids. Where it makes a site's atoms differ, the largest is given. Vzz runs from −3.57 to +1.64 at Mn1 and from +1.37 to +1.51 at Mn2. An NQR line leaves out the hyperfine field of that order, which would split it.", "Where the asymmetry is near 1, Vzz's sign and axis say little.", "The remaining notes are on the crystal's structure and ground state.", "The crystal lies 13 meV per atom above another structure of this formula, one built by analogy with a form of V₂P, in space group Pnma.", "The magnetic order is undecided, since the lowest states are too close to rank with confidence.", "A non-collinear magnetic order, of which none was calculated, is likely to be lower.", "In its magnetic order, a distortion shifts atoms by up to 0.10 Å, which is averaged out in the structure that is given."]}, "run_times": {"this_property": ["r²SCAN single point with electric field gradients, 2 runs (9 atoms, spin-polarised): 1.9 min (1,728 k-points) and 3.6 min (3,600 k-points) on 16 vCPUs (Intel Xeon).", "r²SCAN single point (9 atoms, 960 k-points, spin-polarised): 44 s on 16 vCPUs (AMD EPYC).", "Together these used 99 vCPU-minutes."]}}